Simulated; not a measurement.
{"formula": "MgIn2SnAs4", "space_group": "I-42m", "property": "Seebeck coefficient against doping and temperature", "of": {"carriers": "holes"}, "method": {"name": "Boltzmann equation at a constant relaxation time, on HSE06's bands with spin–orbit coupling, as our own script fitted them to its levels and r²SCAN's", "program": "The DFT code and BoltzTraP2 26.3.1", "known_error": "In our tests on 16 doped crystals with gaps under 1 eV in r²SCAN, it missed 66 measured coefficients by 20 μV/K in the median, and nine in ten by under 70."}, "notes": ["BoltzTraP2 interpolated the bands from 127 k-points that symmetry leaves distinct, and misses further points near the edges by about 1 meV.", "Each mass is that of one parabolic band with as many holes and the same conductivity or Seebeck coefficient.", "The values without an axis are for grains of all orientations side by side.", "While one sign of carrier conducts, the coefficient depends on how the relaxation time changes with energy, and not on its length. The second set of values has scattering in proportion to the density of states, which in doped crystals missed measurements by more, nearly always falling short, and sometimes had the wrong sign.", "Doping only moves the Fermi level in the static crystal's bands, which is crude at 10²¹ per cm³. Phonon drag and polarons are left out, and whether the crystal can be so doped or so heated isn't calculated."], "caution": "Some of these results are doubtful; see the notes after them.", "values": {"net_doping_per_cm3": [1e+18, 1e+19, 1e+20, 1e+21], "seebeck_coefficient_microvolt_per_K": {"300 K": [463, 270, 111, 41], "600 K": [572, 376, 195, 80], "900 K": [600, 444, 256, 112]}, "seebeck_coefficient_with_scattering_by_density_of_states_microvolt_per_K": {"300 K": [389, 204, 63, 17], "600 K": [493, 300, 126, 35], "900 K": [-170, 344, 176, 54]}, "seebeck_coefficient_by_axis_microvolt_per_K": {"a": {"300 K": [464, 270, 110, 42], "600 K": [572, 375, 195, 80], "900 K": [599, 445, 257, 112]}, "c": {"300 K": [462, 270, 112, 40], "600 K": [572, 376, 195, 78], "900 K": [602, 444, 256, 112]}}, "conductivity_over_relaxation_time_1e18_per_ohm_m_s": {"300 K": [0.055, 0.55, 5.1, 43], "600 K": [0.051, 0.51, 4.9, 43], "900 K": [0.049, 0.48, 4.7, 42]}, "conductivity_over_relaxation_time_by_axis_1e18_per_ohm_m_s": {"a": {"300 K": [0.055, 0.54, 5.1, 43], "600 K": [0.05, 0.5, 4.8, 43], "900 K": [0.049, 0.47, 4.6, 42]}, "c": {"300 K": [0.056, 0.55, 5.2, 44], "600 K": [0.052, 0.51, 5.0, 43], "900 K": [0.05, 0.48, 4.7, 42]}}, "undoped_seebeck_coefficient_microvolt_per_K": {"600 K": -534, "900 K": -342}, "undoped_seebeck_coefficient_with_scattering_by_density_of_states_microvolt_per_K": {"600 K": -698, "900 K": -454}, "undoped_seebeck_coefficient_by_axis_microvolt_per_K": {"a": {"600 K": -540, "900 K": -347}, "c": {"600 K": -522, "900 K": -332}}, "undoped_conductivity_over_relaxation_time_1e18_per_ohm_m_s": {"600 K": 0.00084, "900 K": 0.025}, "undoped_conductivity_over_relaxation_time_by_axis_1e18_per_ohm_m_s": {"a": {"600 K": 0.00085, "900 K": 0.025}, "c": {"600 K": 0.00081, "900 K": 0.024}}, "undoped_carriers_of_each_sign_per_cm3": {"600 K": 2100000000000000.0, "900 K": 6.9e+16}, "fermi_level_below_the_valence_band_top_eV": {"300 K": [-0.07, 0.0, 0.09, 0.34], "600 K": [-0.2, -0.08, 0.06, 0.33], "900 K": [-0.36, -0.18, 0.01, 0.31]}, "conductivity_mass_in_electron_masses": {"300 K": [0.51, 0.51, 0.55, 0.65], "600 K": [0.55, 0.56, 0.58, 0.66], "900 K": [0.59, 0.59, 0.6, 0.67]}, "seebeck_mass_in_electron_masses": {"300 K": [0.79, 0.8, 0.88, 1.4], "600 K": [0.92, 0.93, 0.99, 1.4], "900 K": [1.1, 1.1, 1.1, 1.4]}, "highest_power_factor_over_relaxation_time_1e10_W_per_m_K2_s": {"300 K": 7.3, "600 K": 27, "900 K": 53}, "doping_at_that_power_factor_per_cm3": {"300 K": 1e+21, "600 K": 1e+21, "900 K": 1e+21}, "seebeck_coefficient_at_that_power_factor_microvolt_per_K": {"300 K": 41, "600 K": 80, "900 K": 112}, "with_a_coefficient_of_at_least_100_microvolt_per_K": {"highest_power_factor_over_relaxation_time_1e10_W_per_m_K2_s": {"300 K": 6.4, "600 K": 26}, "doping_at_that_power_factor_per_cm3": {"300 K": 1e+20, "600 K": 6e+20}, "seebeck_coefficient_at_that_power_factor_microvolt_per_K": {"300 K": 102, "600 K": 101}}, "gap_of_these_bands_eV": 0.85}, "structure": {"cell": {"a": 6.075, "c": 12.02}, "sites": [["Mg", "2a", 0, 0, 0], ["In", "4d", 0, 0.5, 0.25], ["Sn", "2b", 0, 0, 0.5], ["As", "8i", 0.2493, 0.2493, 0.1229]], "relaxed_in": "r²SCAN+rVV10", "starting_structure": "a calculated one, made by putting other elements into a structure from the Materials Project or the Crystallography Open Database and relaxing it with the learned potential PET-OMat"}, "ground_state": {"method": "r²SCAN+rVV10", "program": "dft", "energy_above_hull_meV_per_atom": 0, "magnetic_order": "none"}, "notes_on_the_results": {"notes": ["The bands are r²SCAN's, corrected by a fit to HSE06's own levels at 39 k-points. Near the edges the fit misses a point that is left out of it by about 1 meV, on average.", "The bands have a gap of 0.85 eV, against a gap of 0.57 eV in r²SCAN with spin–orbit coupling. HSE06 was made self-consistent on a thin k-mesh, which can widen a narrow gap by about 0.05 eV.", "Within 0.3 eV of their top, the valence bands have maxima at Γ (one valley, shared by 2 bands).", "The undoped crystal's own electrons and holes change the coefficient by 10 μV/K or more up to 10¹⁸ per cm³ at 900 K, and the second set's often at heavier doping and lower temperature too. Those values hang on the gap, and on giving electrons and holes the same relaxation time.", "The undoped values hang on the gap, and the coefficient above all on the assumption that electrons and holes have the same relaxation time. At 600 and 900 K they hold only for a perfect crystal, since a real one's defects can outnumber so few carriers. At 300 K the gap is too wide for the sums to give them.", "The highest power factor is sought among the dopings of 10¹⁷ to 10²¹ per cm³ that give the coefficient the carriers' own sign, and leave the Fermi level within 0.5 eV of the gap. At 300, 600 and 900 K it is still rising at one of those limits. At 300 and 600 K its coefficient is under 100 μV/K in size, so the carriers' own conduction of heat would leave a poor thermoelectric.", "The remaining notes are on the crystal's structure and ground state.", "At its size, the gap in r²SCAN+rVV10 is typically 20 to 40% too narrow, by our tests, and can be under half the real one."]}, "run_times": {"this_property": ["r²SCAN single point, 2 runs (8 atoms): 7 s (75 k-points) and 7 s (200 k-points) on 4 vCPUs.", "r²SCAN single point with band energies, 2 runs (8 atoms, 5×5×5 k-mesh): 8 s (bands at 3 k-points) and 20 s (bands at 70 k-points) on 4 vCPUs.", "r²SCAN+SOC single point with band energies, 4 runs (8 atoms, 75 k-points): from 12 s (bands at 16 k-points) to 38 s (bands at 84 k-points) on 16 vCPUs (AMD EPYC), summing to 91 s.", "r²SCAN+SOC single point with band energies, 3 runs (8 atoms, 75 k-points): from 24 s (bands at 2 k-points) to 31 s (bands at 4 k-points) on 4 vCPUs (AMD EPYC), summing to 82 s.", "Gaussian-process model of a hybrid's correction to the bands, 3 runs: 2 s each on 4 vCPUs (AMD EPYC), summing to 6 s.", "HSE06+SOC single point with band energies, 2 runs (8 atoms, 16 k-points, light settings): 3.5 min (bands at 15 k-points) and 4.5 min (bands at 19 k-points) on 16 vCPUs (AMD EPYC).", "BoltzTraP2, band interpolation and Boltzmann transport (8 atoms, 12 bands, 127 irreducible k-points): 9 s on 4 vCPUs (AMD EPYC).", "BoltzTraP2, band interpolation and search for valleys (8 atoms, 12 bands, 127 irreducible k-points): 9 s on 4 vCPUs (AMD EPYC).", "Together these used 2.7 vCPU-hours."]}}